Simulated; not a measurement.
{"formula": "Li2ZnGeSe4", "space_group": "Pc", "property": "band gap", "method": {"name": "HSE06, without phonons or spin–orbit coupling, but for the values that name the coupling", "program": "dft", "known_error": "In our tests on 150 semiconductors to which it gave 1 to 4 eV, HSE06 missed the measured gap by 0.3 eV on average, and was up to about 1 eV too narrow in ionic ones."}, "notes": ["HSE06's band edges were sought on its k-mesh, at points where the ground state's bands lie at or near their edges, and where its own levels pointed to a narrower gap. So a place that symmetry doesn't fix is usually taken from those bands, and is only rough.", "The change that spin–orbit coupling makes to the gap is from HSE06 made self-consistent with it.", "In our tests on 16 gaps under 4 eV, HSE06 with the coupling was 0.2 eV narrower than measured on average, and it can be 1 eV narrower in an ionic crystal.", "Coordinates of k are in the reciprocal axes of the conventional cell."], "values": {"band_gap_eV": 2.87, "gap_type": "indirect", "valence_top_at": "Γ", "conduction_bottom_at": "near k = (0.4, 0, −0.4)", "least_direct_gap_eV": 2.95, "least_direct_gap_at": "Γ", "band_gap_with_spin_orbit_eV": 2.74, "least_direct_gap_with_spin_orbit_eV": 2.84}, "measured": ["Measured: band gap 1.86 eV (monoclinic).", "Measured: band gap 2.5 eV (powder, diffuse reflectance)."], "structure": {"cell": {"a": 6.59, "b": 6.882, "c": 10.556, "beta": 128.42}, "sites": [["Li", "2a", 0, 0.1552, 0], ["Li", "2a", 0.2513, 0.3288, 0.7573], ["Zn", "2a", 0.7421, 0.3197, 0.2492], ["Ge", "2a", 0.4957, 0.1771, 0.5021], ["Se", "2a", 0.1334, 0.19, 0.4993], ["Se", "2a", 0.3834, 0.3235, 0.264], ["Se", "2a", 0.6177, 0.1479, 0.0073], ["Se", "2a", 0.8458, 0.3392, 0.7369]], "relaxed_in": "r²SCAN", "starting_structure": "a measured one from the Crystallography Open Database"}, "ground_state": {"method": "r²SCAN", "program": "dft", "energy_above_hull_meV_per_atom": 0, "band_gap_eV": 2.3, "magnetic_order": "none"}, "run_times": {"this_property": ["HSE06 single point with band energies, 2 runs (16 atoms, bands at 9 k-points): 55 s (12 k-points) and 69 s (36 k-points) on 16 vCPUs (AMD EPYC).", "r²SCAN+SOC single point with band energies (16 atoms, 3×3×3 k-mesh, with a search for the band edges over many further k-points): 30 s on 16 vCPUs (AMD EPYC).", "HSE06+SOC single point with band energies (16 atoms, 12 k-points, bands at 2 k-points): 2.6 min on 32 vCPUs (AMD EPYC).", "Together these used 2.1 vCPU-hours."]}}